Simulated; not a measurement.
{"formula": "MoS2", "space_group": "P6_3/mmc", "property": "point defect", "of": {"defect": "interstitial C"}, "method": {"name": "HSE06 supercell at one k-point, with the atoms relaxed from where r²SCAN+rVV10 left them after a search in PBEsol, and corrected for its size, with r²SCAN+rVV10's changes of energy in a larger supercell of 114 atoms", "program": "VASP 6.6.1, with our DFT code for the band gap and the permittivities, and pydefect 0.10.1 for the correction", "known_error": "This sort of defect wasn't checked systematically, but donors' levels deeper than 0.1 eV were 0.3 eV from measured ones on average, and anion vacancies' 0.5 eV; those tests had no larger supercell and no relaxation in the hybrid. This method failed a later check on impurities of many sorts, though it would have passed without the cases in Ge. It missed 11 of 52 measured levels, and we allowed at most a fifth. With each missed one put at a band edge, it was off by 17% of the gap on average, and a guess of mid-gap by 24%. That leaves out 54 more, which it hadn't settled or hadn't been run for. Of the 33 in hosts other than Ge it missed 2, and was off by 9%, against that guess's 24%."}, "notes": ["Charges from +4 to −2 were calculated, in a supercell of 54 atoms whose images lie 9.5 Å apart. There, at one mean-value k-point, away from Γ, VASP relaxed 32 defect structures with PBEsol, and then, with r²SCAN+rVV10, the best at each charge that the defect held. A relaxation stops, often at its first step in the second functional, once it is predicted to gain under 4 meV more in the first or 8 meV in the second, and that gain is counted. One that runs out of steps may have up to 50 meV left. The size correction (after Kumagai and Oba) uses a static permittivity of 5.8 to 14.8 by axis.", "Each charge's spin was chosen at a k-point that splits degenerate levels, and in PBEsol unless another came close there, so a higher one may be the true one. Only its likeliest places were calculated, so a lower one may have been missed. Only the nearest neighbours are listed, so longer bonds may be left out."], "caution": "Some of these results are doubtful; see the notes after them.", "structure": {"cell": {"a": 3.173, "c": 12.435}, "sites": [["Mo", "2c", "1/3", "2/3", 0.25], ["S", "4f", "1/3", "2/3", 0.6249]], "relaxed_in": "r²SCAN+rVV10", "starting_structure": "a measured one from the Crystallography Open Database"}, "values": {"host_band_gap_eV": 1.44, "stable_charges": [0, -1, -2], "transition_levels": [{"charges": "0/-1", "above_valence_band_eV": 0.81, "below_conduction_band_eV": 0.64}, {"charges": "-1/-2", "above_valence_band_eV": 1.23, "below_conduction_band_eV": 0.22}], "capture_of_a_carrier": {"charge_before": -1, "captures": "hole", "zero_phonon_line_eV": 0.81, "relaxation_energy_eV": 0.6, "mean_phonon_energy_meV": 28, "huang_rhys_factor": 21.5, "classical_barrier_to_nonradiative_capture_eV": 0.02, "emission_peak_if_radiative_eV": null, "emission_width_at_300_K_eV": null}}, "ground_state": {"method": "r²SCAN+rVV10", "program": "our DFT code", "energy_above_hull_meV_per_atom": 0, "magnetic_order": "none"}, "notes_on_the_results": {"notes": ["VASP then relaxed the perfect cell and five of the defect's structures in HSE06, on the same lattice but without dispersion forces. The perfect cell's atoms moved by up to 0.02 Å, which gained 0.18 eV, and the defect's structures were given the same moves beforehand. The valence-band top is the perfect cell's highest level, moved by r²SCAN's step from its k-point to the true top. The gap of 1.44 eV is HSE06's by our DFT code on r²SCAN's structure, less the 0.03 eV by which relaxing narrowed it at the cell's k-point.", "With r²SCAN+rVV10, VASP also relaxed the states that are stable or nearly so in a larger supercell, of 114 atoms whose images lie 13.8 Å apart, and corrected them likewise. That changed their energies by +0.01 eV at +1, −0.01 eV at 0, −0.05 eV at −1 and +0.03 eV at −2. HSE06 wasn't run in that cell, and its energies at those charges are given the same changes.", "As the Fermi level rises through the gap, the defect's charge goes from 0 to −1, then −2. (0/−1) lies 0.81 eV above the valence-band top and 0.64 eV below the conduction-band bottom. (−1/−2) lies 1.23 eV above the valence-band top and 0.22 eV below the conduction-band bottom. No positive state was found to be stable in the gap (though the crossing (+1/0) lies only 0.23 eV inside the valence band).", "Counting from the valence-band top, the study from r²SCAN+rVV10's energies, in HSE06's gap of 1.47 eV on r²SCAN's structure, has (0/−1) at 0.68 eV; (−1/−2) at 1.10 eV.", "At a charge of 0, it has 1 S at 1.63 Å, and one S atom has moved 1.0 Å away from it. At a charge of −1, with one unpaired electron and 72% of the atoms' spin on one S and one Mo, it has 1 S at 1.64 Å, and one S atom has moved 1.0 Å away from it. At a charge of −2, it has 1 S at 1.66 Å, and one S atom has moved 1.0 Å away from it.", "The defect's own relaxation in HSE06 gained 0.03 eV at +2, 0.02 eV at +1, 0.01 eV at 0, 0.00 eV at −1 and 0.00 eV at −2.", "At a charge of −1 the defect can capture a hole from the valence-band top, which frees 0.81 eV. The atoms then move, by 4.5 amu^½ Å in mass-weighted distance, and give 0.60 eV to phonons, so the emission peaks at 0.21 eV. By the forces that set off that motion, the phonons' mean energy is 28 meV, and so the Huang–Rhys factor is 21. That makes the band 0.30 eV wide at half its height in the cold, and 0.43 eV at 300 K. The two states' parabolas cross 0.02 eV up, which is the classical barrier to capture without light. Any error in HSE06's gap passes into these energies. Stiff modes rule the phonons' mean energy, so the Huang–Rhys factor is a lower bound. By these energies so much of what the capture frees goes to phonons that it would hardly give light, so its peak and width are only for information. In our one test, HSE06 put the emission of C in GaN 0.6 eV too low.", "At a charge of 0 at least one starting structure didn't settle, or rearranged the whole cell, and is left out. That near the conduction-band bottom, and at so high a charge, (−1/−2) may not lie in the gap at all, given the error of the correction for the cell's size.", "In r²SCAN another spin lay about as low at a charge of 0. The hybrid wasn't run with that spin, so such a charge may be more stable than it seems here.", "The functionals r²SCAN+rVV10 and HSE06 agree that this defect can turn negative (an acceptor level), and that it is stable at a charge of 0, −1 and −2. A level counts here however deep it is, and needn't dope the crystal. Of the levels that can be compared, (0/−1) differs most: r²SCAN+rVV10 and HSE06 put it 46% and 56% of the way up their gaps, and differ by 10% of the gap. These results aren't independent: the hybrid starts from r²SCAN+rVV10's structures and spins and tries no other charge, and r²SCAN+rVV10 takes HSE06's band edges. The defect wasn't calculated in DD-RSH-CAM.", "Across a series of dopants between the atoms in this crystal, r²SCAN+rVV10 and HSE06 mostly agree on the trend of the levels that both give as values. Among 18 dopants, 64 pairs of those levels have the same charges and lie at least 5% of the gap apart in some functional, and both put 55 of these pairs in the same order. That leaves out any level that one of them doesn't settle, on which they may agree less. On whether a dopant can turn positive, negative, both or neither anywhere in the gap, they agree for 22 of the 23 whose stable charges both give. DD-RSH-CAM has too few of those levels to be compared.", "The remaining notes are on the crystal's structure and ground state.", "At its size, the gap in r²SCAN+rVV10 is typically 20 to 40% too narrow, by our tests, and can be under half the real one."]}, "run_times": {"this_property": ["Our DFT code, r²SCAN single point, 2 runs (6 atoms): 4 s (98 k-points) and 9 s (432 k-points) on 4 vCPUs (Intel Xeon).", "Our DFT code, r²SCAN single point with band energies, 4 runs (6 atoms): from 7 s (98 k-points, bands at 8 k-points) to 11 s (98 k-points, bands at 79 k-points) on 4 vCPUs (Intel Xeon), summing to 34 s.", "Our DFT code, HSE06 single point with band energies (6 atoms, 243 k-points, bands at 4 k-points): 47 s on 16 vCPUs (Intel Xeon).", "Our DFT code, r²SCAN DFPT Γ-point phonons, permittivity and Born charges with their ground state (6 atoms, 243 k-points, further k-points of its own for the field's response): 12 s on 16 vCPUs (Intel Xeon).", "pydefect, finite-size charge corrections, 36 runs: 2 to 4 s each on 4 vCPUs (AMD EPYC), summing to 2.1 min.", "Its runs, timed or not, include those on the perfect crystal, and the semilocal search for the defect's structures."]}}